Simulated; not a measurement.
{"formula": "ZnMnO3", "space_group": "Pnma", "property": "magnetic ordering temperature, exchange couplings and magnons", "method": {"name": "r²SCAN+U (U = 1.7 eV on Mn) fit to collinear orders' energies, with a classical Monte Carlo", "program": "The DFT code and UppASD 6.0.2", "known_error": "On oxides and fluorides with a U it was mostly too low, and came within a quarter of the measured ordering temperature for 7 of 9 in our first test but only 1 of 11 in a second, where it gave 0.1 to 2 times the measured one, and it was far too high for a ferromagnetic iodide."}, "notes": ["The couplings are from the energies of collinear orders, with the relaxed crystal held. 20 runs were made, in cells of up to 40 atoms. The k-meshes have 32 to 72 points.", "The magnons are from linear spin-wave theory without anisotropy.", "The Curie–Weiss temperature is much rougher than an ordering temperature, and can have the wrong sign where couplings compete.", "A coupling's neighbours are the number of such pairs that an atom of its first site has, on average.", "With the same couplings, quantum spins S would have mean-field and Curie–Weiss temperatures (S + 1)/S times as large as these classical ones.", "With a U the couplings and magnons may still be too strong. Classical spins order too low, which can hide that in the temperature.", "The remaining notes are on the crystal's structure and ground state.", "In our tests on oxides, the gap in r²SCAN with a U missed measured ones by 0.5 eV on average, and was about as often too wide as too narrow.", "r²SCAN+U can choose the wrong magnetic order, or give one to a crystal that really has none."], "caution": "Some of these results are doubtful; see the notes after them.", "values": {"neel_temperature_K": 68, "mean_field_temperature_K": 88, "curie_weiss_temperature_K": 36, "model_keeps_the_order": true, "magnon_bandwidth_meV": 24, "fastest_magnon_speed_km_per_s": 4.5, "slowest_magnon_speed_km_per_s": 2.6, "mean_spins_with_what_they_induce_μB": {"Mn": 3.0}, "chief_couplings": [{"pair": "Mn–Mn", "distance_Å": 3.56, "neighbours": 4, "spins": "opposed", "J_meV": -0.98}, {"pair": "Mn–Mn", "distance_Å": 3.64, "neighbours": 2, "spins": "parallel", "J_meV": 5.18}, {"pair": "Mn–Mn", "distance_Å": 4.99, "neighbours": 2, "spins": "parallel", "J_meV": -0.48}, {"pair": "Mn–Mn", "distance_Å": 5.09, "neighbours": 4, "spins": "opposed", "J_meV": -0.69}, {"pair": "Mn–Mn", "distance_Å": 5.09, "neighbours": 2, "spins": "parallel", "J_meV": 0.53}, {"pair": "Mn–Mn", "distance_Å": 7.12, "neighbours": 2, "spins": "parallel", "J_meV": 1.63}, {"pair": "Mn–Mn", "distance_Å": 7.27, "neighbours": 2, "spins": "parallel", "J_meV": 1.13}]}, "measured": ["Measured on ZnMnO3 (high-pressure phase): Curie-Weiss temperature 6 K.", "Measured on ZnMnO3 (high-pressure phase): Néel temperature 18 K.", "Measured on ZnMnO3 (ilmenite, R-3): Néel temperature 18 K."], "structure": {"cell": {"a": 5.081, "b": 7.271, "c": 4.986}, "sites": [["Zn", "4c", 0.0453, 0.25, 0.4936], ["Mn", "4a", 0, 0, 0], ["O", "4c", 0.4402, 0.25, 0.6175], ["O", "8d", 0.1884, 0.562, 0.684]], "relaxed_in": "r²SCAN+U (U = 1.7 eV on Mn)", "starting_structure": "a calculated one from the Materials Project"}, "ground_state": {"method": "r²SCAN+U", "program": "dft", "energy_above_hull_meV_per_atom": 95, "magnetic_order": "antiferromagnetic"}, "notes_on_the_results": {"notes": ["They are fitted to E = −Σ J e·e over pairs of unit vectors, so a positive J favours parallel spins. There are 10 couplings, out to 7.3 Å, which take in those of longer bonds. Of the couplings, 3 are too small to tell from none, and taken as none. The fit has no separate term for one bond within that reach, at 7.12 Å, so its coupling is either missing or taken in by others. The fit misses the energies by 0.13 meV per spin, where those energies span 18 meV per spin.", "All of one atom's couplings add up to: Mn +22.7 meV. In such a sum each counts as positive where it favours this order. In the model, parallel spins lie 6.7 meV per spin above this order, with the structure held.", "In the model this order is stable against every small turn, so no spiral, canting or other order lies lower.", "The remaining notes are on the crystal's structure and ground state.", "Another structure of this formula, one from the Materials Project in space group R-3, lies 88 meV per atom below the crystal."]}, "run_times": {"this_property": ["r²SCAN+U single point, 4 runs (20 atoms, 72 k-points, spin-polarised): 36 to 47 s each on 4 vCPUs (Intel Xeon), summing to 2.8 min.", "r²SCAN+U single point, 16 runs (40 atoms, spin-polarised): from 11 s to 48 s (both of those: 32 k-points) on 16 vCPUs, summing to 6.5 min.", "UppASD, classical Heisenberg Monte Carlo temperature scan with the model's ground state and spin waves (4 spins and 36 couplings per cell, supercells of some thousands of spins): 20 s on 16 vCPUs (AMD EPYC).", "Together these used 2.0 vCPU-hours."]}}